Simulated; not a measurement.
{"formula": "LaIrAs2", "space_group": "R-3m", "property": "band gap", "method": {"name": "HSE06, without phonons or spin–orbit coupling, but for the values that name the coupling", "program": "dft", "known_error": "In our tests HSE06 closed several narrow gaps, of up to 0.3 eV, and an optical one of 0.75 eV. A zero can also be false where the real crystal has a lower symmetry."}, "values": {"band_gap_eV": 0.0, "band_gap_with_spin_orbit_eV": 0.0}, "structure": {"cell": {"a": 4.073, "c": 17.224}, "sites": [["La", "3a", 0, 0, 0], ["Ir", "3b", 0, 0, 0.5], ["As", "6c", 0, 0, 0.2266]], "relaxed_in": "r²SCAN", "starting_structure": "a calculated one from the Alexandria database"}, "ground_state": {"method": "r²SCAN", "program": "dft", "energy_above_hull_meV_per_atom": 80, "band_gap_eV": 0.09, "band_gap_with_spin_orbit_eV": 0.0, "magnetic_order": "none"}, "notes_on_the_results": {"notes": ["The bands touch, cross or nearly do, so any gap is under 0.05 eV.", "The band edges aren't followed once the gap has closed, so how far the bands overlap or have crossed is unknown.", "When HSE06 is made self-consistent with spin–orbit coupling, any gap is still under 0.05 eV."]}, "run_times": {"this_property": ["HSE06 single point with band energies (4 atoms, 196 k-points, bands at 6 k-points): 10 s on 16 vCPUs (AMD EPYC).", "HSE06+SOC single point (4 atoms, 196 k-points): 39 s on 16 vCPUs (Intel Xeon).", "r²SCAN+SOC single point with band energies (4 atoms, 196 k-points, with a search for the band edges over many further k-points): 4 s on 16 vCPUs (AMD EPYC).", "Together these used 14 vCPU-minutes.", "Of these, the runs added for a study of the band edges with spin–orbit coupling (methods run: r²SCAN+SOC) used 64 vCPU-seconds.", "A calculation may also rest on runs that weren't added for it."]}}